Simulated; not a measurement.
{"formula": "Mg2PdPt", "space_group": "Fm-3m", "property": "Bader charges", "method": {"name": "r²SCAN, with Bader's analysis of the density", "program": "our DFT code", "known_error": "In our tests on over 100 crystals, our DFT code's and VASP's mean charges of an element differed by 0.01 e in the median, and by about 0.3 e at most, in perchlorates, where our DFT code's match a calculation with all the electrons."}, "notes": ["A Bader charge is not an oxidation state: in a salt it's usually smaller, and in an alloy it also counts how the atoms share the space.", "Our own script averages the atoms' charges, and gives any maximum of the density on a bond between two like atoms of a non-metal or metalloid to those atoms.", "Electrons between the atoms, as in an electride, count as an atom's unless the density has a maximum there.", "The values leave out spin–orbit coupling."], "caution": "The crystal's structure or ground state is in some doubt; see the notes after the results.", "values": {"mean_charges_e": {"Mg": 1.61, "Pd": -1.18, "Pt": -2.03}, "mean_basin_volumes_Å3": {"Mg": 5.2, "Pd": 23.0, "Pt": 28.7}}, "structure": {"cell": {"a": 6.289}, "sites": [["Mg", "8c", 0.25, 0.25, 0.25], ["Pd", "4a", 0, 0, 0], ["Pt", "4b", 0.5, 0.5, 0.5]], "relaxed_in": "r²SCAN", "starting_structure": "a calculated one from the Alexandria database"}, "ground_state": {"method": "r²SCAN", "program": "our DFT code", "energy_above_hull_meV_per_atom": 6, "magnetic_order": "none"}, "notes_on_the_results": {"notes": ["The remaining notes are on the crystal's structure and ground state.", "The crystal lies 6 meV per atom above another structure of this formula, one from OQMD in space group I4/mmm."]}, "run_times": {"this_property": ["Our DFT code, r²SCAN single point with Bader charges (4 atoms, 15×15×15 k-mesh): 10 s on 4 vCPUs (Intel Xeon)."]}}